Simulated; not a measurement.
{"film": "amorphous InGaZnO₄ (cooled at 270 K/ps)", "defect": "one Cl in place of an O", "series": "Cl atoms in place of O in amorphous InGaZnO₄ (cooled at 270 K/ps), from site to site", "method": "Plane-wave PAW DFT in our DFT code, at the one k-point (¼, ¼, ¼) and at the film's own fixed lattice. r²SCAN found the structures, with the middle of a smooth cutoff at 330 eV in the searches and then at 540 eV. HSE06, DD-PBE0 and HISS are single points at those structures, at 510 eV. DD-PBE0 has 1/ε∞ = 0.279 of exact exchange, by the film's calculated ε∞, and HISS is a double range-separated hybrid. An even number of electrons was relaxed without spin, and then tested for a lower magnetic state in r²SCAN, but not in the hybrids. \"HSE06, relaxed\" is no single point, but has each structure converged again in HSE06. At each charge DFT relaxed starting structures about the site. Where a first round of those gave a form of the wanted sort, with an even number of electrons, a learned potential proposed more. The lowest form of that sort was taken, which needn't be the lowest in the cell. Where hops were searched, it then settled, step by step, into any lower minimum that it reaches with its charge kept, either over less than 0.2 eV or, if that minimum is no hop away, by a way no higher than its lowest hop. The film wasn't annealed about it. At +1 it's the ion Cl⁻ at the chosen O's site, or within 2.5 Å of it. At −1, r²SCAN searched for a form that traps two further electrons on metals, of which one lies within 4.2 Å of that site or of the ion. Where there is none, or the level (+1/−1) lies over the conduction edge, it's a shallow donor as far as this search shows, and any such trap is at most metastable. Its starts had the ion at or beside its site, so that form and level are for an ion that has had no time to diffuse away. Parting into a neutral vacancy and a distant ion is often lower, and is estimated apart, where both were calculated. That adds the vacancy's formation energy to that of the added ion that is its cell's lowest in r²SCAN, with no interaction or barrier. Charge 0 wasn't searched, since all three traps of one electron that we tested gave it to the band in a larger cell. A formation energy has the Fermi level at the same method's conduction edge, counts Cl from ½Cl₂ and O from ½O₂ at rest, and has Kumagai and Oba's correction for a charge's images. A level (q/q′) is the Fermi level at which those charges' lowest forms tie. Unless they say otherwise, levels are counted from the same method's conduction edge in the perfect cell, with its atoms at rest, so a positive one is in the band. The valence edge is that cell's highest filled level, and a level under it means that the holes would rather be in the band. Two charges' forms may lie at different places, and what is calculated from both then includes the energy of that move. The edges are from a 2×2×2 mesh through Γ. Electrons that spread over more than a quarter of the atoms are the band's, and give no value. Atoms' charges and spins, lengths and harmonic wavenumbers are r²SCAN's, the last with all but the defect's own atoms held. A free energy adds the ideal gases, those atoms' modes and an O₂'s spin states, less the chosen O's three modes for each O of the film that those atoms include or replace, and no other change in the film's vibrations or edges. To see whether the glass itself had relaxed, each of r²SCAN's forms was undone and relaxed, which can miss a gain. A form one hop away wasn't, and may include one. It's the end of a hop that was recorded, and others may end lower. In, Ga and Zn count as bonded to O, F or N within 2.65, 2.35 and 2.5 Å, and to Cl within 0.35 more. Two anions are bonded within 2.1 Å, or 2.3 with Cl. A metal's count of O leaves out an added O₂. Its bond to O is broken or made if it passes that length by 0.15 Å on both sides. Coordinates are in Å from the middle of the defect's anions, or from the O that has most of a lone hole, as are a form's distances to the chosen site and to other forms. The film's change leaves out any atom that is added or taken out, with its bonds.", "film's_making": "The film is modelled by 8 cubic, periodic and stoichiometric cells of 168 atoms, with no surface and no hydrogen of their own. A learned potential cooled each from a melt, at 270 K/ps from 1,900 to 700 K, at no pressure. r²SCAN relaxed the cells to zero pressure, though a cube keeps a shear stress of about 1 GPa, and aged them: it put a vacancy (neutral, and +2) or a proton at each O, or a hydride beside each metal atom, relaxed, undid that and relaxed again, and kept any form that was over 0.04 eV lower with no O–O or metal–metal bond. A wider search can still find lower ones. A sputtered or ALD film isn't made so, and its structure may differ.", "known_errors": "At 30 sites of ten such defects in three compositions, r²SCAN's search was repeated with up to twice the starts and other random shakes. Of their 55 forms, 51 kept their energy within 0.05 eV. The other four differed by 0.3 to 0.5 eV (20 to 35% of r²SCAN's mean gap), two each way, so a search can miss a lower form. The two that fell were among the five traps beside F or Cl, so the level (+1/−1) may well be too high, there by 0.15 eV. In cells four times as large, relaxed again in r²SCAN at the lower cutoff and with no new search, 55 formation energies moved by 0.13 eV, and 39 levels by 0.12 (root mean squares; both about 9% of that gap). Those of charged added O, of two holes and of two trapped electrons moved by up to 0.5. At the same structures, 16 r²SCAN levels differed in VASP by 0.04 eV, and 47 formation energies by 0.08 (root mean squares; 3 and 6% of that gap). At 15 sites this defect's formation energy at +1 was higher there, by 0.13 eV (9%) on average, for a reason that we haven't traced. From each method's conduction edge, 27 two-electron levels of added O, and of N, F or Cl in an O's place, lay on average 0.60 eV higher in r²SCAN than in the RPA with G₀W₀'s edge, and 0.42 higher in HSE06 (20 and 14% of G₀W₀'s gap). DD-PBE0's and HISS's differed from the RPA's by 2 and 4% of it (root mean squares).", "lab_check": "No energy or level of this defect in an amorphous film was compared with a measurement, so those and their trends with composition are unchecked. In crystals, the enthalpies of making ZnCl₂, GaCl₃ and InCl₃ from their metals' oxides and Cl₂, with O₂ given off, were compared with measured ones, at 298 K and with r²SCAN's harmonic modes. HSE06's were 0.06 eV off for each Cl (a root mean square; 25% of these small enthalpies), within our bar of 0.2 eV, r²SCAN's 28%, DD-PBE0's 24% and HISS's 9%. HSE06's changes between metals were off by 12% of the measured changes, within our bar of 50%. None has dispersion, which would lower these open crystals, so errors may cancel there. HSE06's gap of amorphous InGaZnO₄ is 21% under measured ones, and DD-PBE0's and HISS's are 8 to 9% over.", "cell": {"atoms": "In24 Ga24 Zn24 O96", "side_Å": 12.91, "film's_density_g/cm³": 5.75}, "site": "cell 6, site 118 (In2Ga), an O that was chosen at random, apart from its cell's others", "that_O_in_the_perfect_film": {"its_metals_(and_how_many_O_each_has)": "Ga at 1.82 Å (4 O), In at 2.14 Å (6 O), In at 2.32 Å (5 O)", "Bader_charge_e": -1.28, "electron's_potential_energy_over_the_mean_at_O_eV": -0.15, "atoms_within_3.5_Å_of_it_xyz": "O 0.00 0.00 0.00; Ga 1.05 -0.27 1.47; In -1.35 -1.32 -1.01; In 0.05 2.31 0.21; O 1.37 1.59 1.69; Zn 1.55 0.66 -2.22; O 0.41 2.13 -1.93; O -0.69 -2.84 0.22; O -1.95 2.32 -0.33; O 2.50 -0.92 -1.62; O -2.96 -1.10 0.69; O 2.84 -0.72 1.63; O -2.76 0.02 -1.91; O 0.77 -0.68 3.31"}, "cell's_gap_eV": {"r²SCAN": 1.33, "HSE06": 2.44, "DD-PBE0": 3.42, "HISS": 3.37, "HSE06, relaxed": 2.51}, "calculated_static_permittivity_in_the_correction": 12.3, "charges": [{"charge": "+1", "starting_structures": "34", "it_is": "a chloride ion", "its_anions": [{"atom": "Cl", "its_metals_(and_how_many_O_each_has)": "In at 2.52 Å (5 O), In at 2.56 Å (4 O)", "Bader_charge_e": -0.63}], "from_the_chosen_site_Å": 0.48, "film's_change": {"furthest_move": "Ga by 1.65 Å", "move_over_0.5_Å": "2 Ga, 2 Zn, 4 In and 8 O", "bonds_broken": "6 In–O, 3 Ga–O and 1 Zn–O", "bonds_made": "1 In–O, 2 Ga–O and 3 Zn–O"}, "atoms_within_3.5_Å_xyz": "Cl 0.00 0.00 0.00; In -1.51 -1.28 -1.57; In 0.22 2.55 -0.15; O 2.16 1.88 0.52; O -0.92 -2.85 -0.37; Ga 2.34 0.62 1.84; O -3.05 -0.91 0.23; O -1.84 2.51 -0.70; O 1.11 -0.31 2.98; O 2.55 -0.71 -1.90; O 0.66 2.45 -2.23; Zn 2.24 1.23 -2.22", "its_own_atoms'_wavenumbers_cm⁻¹": [272, 188, 101], "formation_energy_eV": {"r²SCAN": 1.26, "HSE06": 1.39, "DD-PBE0": 1.75, "HISS": 1.64, "HSE06, relaxed": 1.43}, "of_which_the_images'_correction_in_r²SCAN_eV": 0.05, "to_add_for_a_free_energy_eV": {"against": "1 bar of Cl₂ and 0.2 bar of O₂"}}, {"charge": "−1", "starting_structures": "48, of which 31 shared their charge with a band, or had no bond to hold it", "it_is": "a chloride ion, with two electrons trapped near it", "its_anions": [{"atom": "Cl", "its_metals_(and_how_many_O_each_has)": "Ga at 2.50 Å (4 O), In at 2.50 Å (4 O)", "Bader_charge_e": -0.65}], "trapped_electrons": {"of_the_highest_filled_level": "In with 3 O has 29% (and gains 0.83 e), In with 6 O has 10% (and gains 0.28 e)", "closest_of_those_metals": "In–In at 2.93 Å, against 3.56 in the perfect film"}, "from_the_chosen_site_Å": 1.3, "film's_change": {"furthest_move": "Ga by 1.53 Å", "move_over_0.5_Å": "4 Ga, 3 Zn, 15 O and 6 In", "bonds_broken": "8 In–O, 3 Ga–O and 3 Zn–O", "bonds_made": "2 In–O, 3 Ga–O and 4 Zn–O"}, "atoms_within_3.5_Å_xyz": "Cl 0.00 0.00 0.00; Ga 2.24 0.34 1.05; In 0.36 2.28 -0.96; O 2.32 1.59 -0.36; O 1.29 -0.65 2.47; In -1.07 -1.17 -2.59; O -2.90 -1.05 -0.63; O -1.92 -1.74 1.81; O -1.70 2.21 -1.49; O -2.49 1.35 1.50; Ga -2.96 -0.40 1.19; O -0.65 -2.83 -1.38", "its_own_atoms'_wavenumbers_cm⁻¹": [265, 210, 104], "trapped_electrons'_Kohn–Sham_level_from_the_conduction_edge_eV": {"r²SCAN": -0.24, "HSE06": -0.8, "DD-PBE0": -1.65, "HISS": -1.26, "HSE06, relaxed": -0.97}, "formation_energy_eV": {"r²SCAN": 2.63, "HSE06": 2.42, "DD-PBE0": 2.01, "HISS": 2.2, "HSE06, relaxed": 2.36}, "of_which_the_images'_correction_in_r²SCAN_eV": 0.14, "to_add_for_a_free_energy_eV": {"against": "1 bar of Cl₂ and 0.2 bar of O₂"}}], "between_the_charges'_forms_in_r²SCAN_Å": {"+1 and −1": 0.9}, "levels_from_the_conduction_edge_eV": {"(+1/−1)": {"r²SCAN": 0.69, "HSE06": 0.52, "DD-PBE0": 0.13, "HISS": 0.28, "HSE06, relaxed": 0.47}}, "stablest_of_these_charges_at_the_conduction_edge,_before_any_hop": {"r²SCAN": "+1", "HSE06": "+1", "DD-PBE0": "+1", "HISS": "+1", "HSE06, relaxed": "+1"}, "those_methods_agree_on_it": true, "formation_energy_of_this_site's_bare_vacancy,_before_any_settling_elsewhere,_by_charge_eV": {"+2": {"r²SCAN": 2.95, "HSE06": 3.01, "DD-PBE0": 3.89, "HISS": 4.06, "HSE06, relaxed": 3.04}, "0": {"r²SCAN": 3.38, "HSE06": 3.11, "DD-PBE0": 3.17, "HISS": 3.53, "HSE06, relaxed": 3.09}}, "energy_of_filling_it_from_½Cl₂,_with_electrons_at_the_conduction_edge_eV": {"from charge 0 to +1": {"r²SCAN": -2.13, "HSE06": -1.72, "DD-PBE0": -1.42, "HISS": -1.89, "HSE06, relaxed": -1.66}, "from charge +2 to +1": {"r²SCAN": -1.69, "HSE06": -1.62, "DD-PBE0": -2.13, "HISS": -2.42, "HSE06, relaxed": -1.61}}, "if_it_parts_into_that_vacancy_and_a_distant_ion": {"added_ions_compared_in_this_cell": 1, "formation_energy_of_the_lowest_at_−1_eV": {"r²SCAN": -0.96, "HSE06": -0.88, "DD-PBE0": -1.4, "HISS": -1.65, "HSE06, relaxed": -0.95}, "its_sum_with_the_neutral_vacancy's_eV": {"r²SCAN": 2.42, "HSE06": 2.23, "DD-PBE0": 1.77, "HISS": 1.88, "HSE06, relaxed": 2.14}, "that_sum_over_the_searched_form_at_−1_eV": {"r²SCAN": -0.21, "HSE06": -0.19, "DD-PBE0": -0.24, "HISS": -0.32, "HSE06, relaxed": -0.23}, "level_(+1/−1)_with_that_sum,_from_the_conduction_edge_eV": {"r²SCAN": 0.58, "HSE06": 0.42, "DD-PBE0": 0.01, "HISS": 0.12, "HSE06, relaxed": 0.35}}, "notes": ["At charge +1, this is the form into which it settled while its hops were searched, 0.11 eV under the first search's lowest in r²SCAN. ", "At charge +1, the film doesn't go back once the defect is undone, but in r²SCAN stays 0.30 eV over where it began.", "At charge −1, in r²SCAN, the highest filled level lies over the conduction edge or within 0.3 eV of it, so in a larger cell the band may take its electrons.", "At charge −1, the film doesn't go back once the defect is undone, but in r²SCAN stays 0.95 eV over where it began.", "In r²SCAN, HSE06, DD-PBE0, HISS and relaxed HSE06 it's a shallow donor here, unless the ion can leave its site behind, and this form at −1 is at most metastable."], "note_on_the_runs": "A run of rough relaxations has up to four, with the time of all and the steps of the longest.", "run_times": ["rough r²SCAN relaxations of a search, in our DFT code, 46 runs (168 atoms): 150 to 2,289 s each on 4 vCPUs (AMD EPYC, Intel Xeon).", "relaxations with a learned potential, and not DFT (168 atoms): 8 s on one shared H100.", "r²SCAN relaxation and single point, in our DFT code, 7 runs (168 atoms): 159 to 547 s each on 8 vCPUs (AMD EPYC, Intel Xeon).", "single points in HSE06, DD-PBE0, HISS, with the search for lower states, in our DFT code, 3 runs (168 atoms): 43 to 63 s each on one H100.", "HSE06 relaxation and single point, in our DFT code, 3 runs (168 atoms): 23 to 26 s each on one H100.", "r²SCAN force constants by finite differences, in our DFT code, 4 runs (168 atoms): 384 to 601 s each on 8 vCPUs (Intel Xeon).", "the molecule Cl₂ in each method, with its modes, in our DFT code (2 atoms): 148 s on 8 vCPUs (AMD EPYC).", "the molecule O₂ in each method, in our DFT code (2 atoms): 69 s on one H200.", "rough r²SCAN relaxations of a search, in our DFT code (168 atoms): 38 s on 8 vCPUs (AMD EPYC).", "single points in HSE06, DD-PBE0, HISS, with the search for lower states, in our DFT code (168 atoms): 51 s on one H200.", "HSE06 relaxation and single point, in our DFT code (168 atoms): 21 s on one H200.", "single points in r²SCAN, HSE06, DD-PBE0, HISS, with the search for lower states, in our DFT code (168 atoms): 133 s on one H200.", "single points in HSE06, with the search for lower states, in our DFT code (168 atoms): 43 s on one H200."]}